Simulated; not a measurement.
{"formula": "Pt12Si5", "space_group": "P4/n", "property": "relaxed structure and formation energy", "method": {"name": "r²SCAN", "program": "our DFT code", "known_error": "On alloys and other crystals with few anions or none in our tests, it missed measured formation enthalpies by 0.05 eV per atom and volumes by 1.5% on average. Its competing phases and elements may have used one too. Put on one zero, their energies agreed within 0.13 meV per atom in nine of ten, but about one magnetic run in fifty ended in another state."}, "notes": ["A learned potential took the relaxation's first steps, and DFT finished it. No distortion of lower symmetry was looked for, except any that an order of spins or orbitals brings, so the crystal may be unstable against one.", "The values with spin–orbit coupling rest on a further run, with no atom moved. All the others leave it out. In our tests on six compounds, our DFT code and VASP differed by 0.01 eV per atom on average in the coupling's effect on the formation energy.", "The hull is built from a list of measured and predicted phases of these elements, in the same method. Most of those were relaxed by a learned potential and then loosely by DFT, which in a few left the potential's cell as it was.", "In our tests the cohesive energies of 22 transition metals missed by 0.4 eV per atom on average, and a compound carries its elements' errors in proportion.", "The states at the Fermi level are averaged over about 0.1 eV.", "A label such as Pt1 counts that element's sites, in the structure's order.", "The formation energy is relative to fcc Pt and diamond Si."], "structure": {"origin_choice": 2, "cell": {"a": 13.461, "c": 5.561}, "sites": [["Pt", "8g", 0.0366, 0.5964, 0.0387], ["Pt", "8g", 0.0442, 0.0815, 0.3974], ["Pt", "8g", 0.0939, 0.7872, 0.2544], ["Pt", "8g", 0.1036, 0.268, 0.1912], ["Pt", "8g", 0.1028, 0.2852, 0.6914], ["Pt", "8g", 0.1034, 0.7693, 0.7542], ["Si", "2a", 0.25, 0.75, 0], ["Si", "2c", 0.25, 0.25, 0.4441], ["Si", "8g", 0.0581, 0.1367, 0.9339], ["Si", "8g", 0.067, 0.6335, 0.483]], "relaxed_in": "r²SCAN", "before_relaxation": {"source": "a calculated one from the Materials Project", "space_group": "P4/n", "origin_choice": 2, "cell": {"a": 13.571, "c": 5.619}, "sites": [["Pt", "8g", 0.0363, 0.5967, 0.037], ["Pt", "8g", 0.0429, 0.084, 0.4021], ["Pt", "8g", 0.0944, 0.7871, 0.2551], ["Pt", "8g", 0.1032, 0.2684, 0.1928], ["Pt", "8g", 0.1029, 0.2847, 0.693], ["Pt", "8g", 0.1038, 0.7697, 0.7543], ["Si", "2a", 0.25, 0.75, 0], ["Si", "2c", 0.25, 0.25, 0.4453], ["Si", "8g", 0.057, 0.1369, 0.9344], ["Si", "8g", 0.0646, 0.6344, 0.4854]]}}, "values": {"formation_energy_eV_per_atom": -0.612, "energy_above_hull_meV_per_atom": 92, "cohesive_energy_eV_per_atom": 5.99, "band_gap_eV": 0.0, "states_at_fermi_level_per_eV_per_atom": 0.31, "unenhanced_sommerfeld_coefficient_mJ_per_K2_per_mol_of_atoms": 0.74, "density_g_per_cm3": 16.35, "volume_Å3_per_atom": 14.82, "magnetic_order": "none", "formation_energy_with_spin_orbit_eV_per_atom": -0.569, "band_gap_with_spin_orbit_eV": 0.0, "states_at_fermi_level_with_spin_orbit_per_eV_per_atom": 0.32, "dimensions_of_bonding": 3, "is_polar": false, "nearest_neighbours_Å": {"Pt–Si": 2.35}, "neighbours": {"Pt1": "3 Si (1 at 2.39 and 2 at 2.55 Å) and 9 Pt at 2.81 to 2.98 Å", "Pt2": "4 Si (3 at 2.43 to 2.69 and 1 at 3.08 Å) and 7 Pt at 2.74 to 2.98 Å", "Pt3": "4 Si at 2.46 to 2.58 Å and 7 Pt at 2.78 to 3.08 Å", "Pt4": "3 Si (1 at 2.35, 1 at 2.43 and 1 at 2.78 Å, the nearest two 119° apart) and 8 Pt at 2.79 to 2.92 Å", "Pt5": "4 Si at 2.46 to 2.71 Å and 7 Pt at 2.79 to 2.88 Å", "Pt6": "4 Si (3 at 2.41 to 2.60 and 1 at 3.06 Å) and 8 Pt at 2.78 to 3.08 Å", "Si1 and Si4": "8 Pt at 2.41 to 2.71 Å", "Si2": "8 Pt (4 at 2.43 and 4 at 2.46 Å) [cube]", "Si3": "10 Pt at 2.35 to 3.08 Å"}, "shortest_distances_of_other_pairs_Å": {"Si–Si": 3.72}, "lowest_mixture_of_other_formulas": [{"formula": "Pt5Si2", "space_group": "I4/m", "share_of_atoms": 0.824, "formation_energy_eV_per_atom": -0.69, "structure_is_from": "our own calculations"}, {"formula": "Pt2Si", "space_group": "I4/mmm", "share_of_atoms": 0.176, "formation_energy_eV_per_atom": -0.769, "structure_is_from": "the Materials Project"}], "energy_above_that_mixture_meV_per_atom": 92}, "measured": ["Measured: density 16.83 g/cm³ (α, high-temperature, Pt12Si5 type)."], "notes_on_the_results": {"notes": ["Another structure of this formula, one from the Materials Project in space group I4/m, lies 30 meV per atom above the crystal.", "The relaxed crystal is itself among the listed phases, one from the Materials Project, and the Materials Project or the COD lists a sample in its space group.", "No lower state came from starting with parallel spins."]}, "run_times": {"relaxation_and_ground_state": ["The learned potential PET-MAD, first guess at the structure, which DFT may not use (68 atoms): 16 s on 4 vCPUs (AMD EPYC).", "Our DFT code, r²SCAN single point, 5 runs (68 atoms): from 31 s (32 k-points, light settings) to 69 s (90 k-points) on 16 vCPUs (AMD EPYC), summing to 4.6 min.", "Our DFT code, r²SCAN relaxation (68 atoms, 63 k-points, 6 steps): 96 s on 16 vCPUs (AMD EPYC).", "Our DFT code, r²SCAN single point with band energies (68 atoms, 63 k-points, bands at 53 k-points): 2.3 min on 16 vCPUs (AMD EPYC).", "Our DFT code, r²SCAN single point with density of states (68 atoms, 32 k-points, 256-point k-mesh for the density of states): 1.9 min on 16 vCPUs (AMD EPYC).", "Our DFT code, r²SCAN+SOC single point with density of states (68 atoms, 32 k-points, 256-point k-mesh for the density of states): 8.7 min on 16 vCPUs (AMD EPYC).", "Together these used 5.1 vCPU-hours."]}}